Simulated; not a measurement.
{"formula": "Y2BiO2", "space_group": "I4/mmm", "property": "dilute substitutional solute", "of": {"solute": "Co"}, "method": {"name": "r²SCAN supercell, relaxed in a fixed cell and corrected for its strain", "program": "dft", "known_error": "In pure non-magnetic metals, plain r²SCAN missed 22 measured heats of solution by 0.13 eV on average and up to 0.5, 32 changes of volume by 0.6 Å³ and up to 3.8, with transition metals' the worst, and 18 bindings with a vacancy by 0.07 eV and up to 0.2, and all three heats at saturation were 0.3 to 0.7 eV too high; no compound was checked."}, "notes": ["One atom of Co took the place of one of Bi or Y or O in a supercell of 60 atoms that repeats every 10.9 Å, and the atoms were relaxed in the fixed cell. Each of three unlike sites was calculated.", "No site between the atoms was calculated. Each relaxation kept its starting symmetry, so a lower form with less would have been missed. Zero-point motion and the entropy of vibrations are left out.", "The values leave out spin–orbit coupling."], "values": {"replaces": "Bi", "heat_of_solution_from_its_element_eV": 2.28, "chemical_potential_of_the_replaced_atom_for_that_heat_from_its_element_eV": -0.93, "heat_of_solution_at_saturation_eV": 2.28, "change_of_volume_Å3_per_solute_atom": 8.3, "solute_moment_μB": 2.0}, "structure": {"cell": {"a": 3.869, "c": 13.491}, "sites": [["Y", "4e", 0, 0, 0.3314], ["Bi", "2a", 0, 0, 0], ["O", "4d", 0, 0.5, 0.25]], "relaxed_in": "r²SCAN", "starting_structure": "a calculated one from the Materials Project"}, "ground_state": {"method": "r²SCAN", "program": "dft", "energy_above_hull_meV_per_atom": 0, "magnetic_order": "none"}, "notes_on_the_results": {"notes": ["Its heat of solution on Bi is 2.28 eV, counted from ferromagnetic fcc Co (space group Fm-3m, lower in r²SCAN than its usual form). That is for the growth of the host that favours the solute most, with a chemical potential, counted from the element at 0 K, of −0.93 eV for Bi, in equilibrium with solid YBi from the Materials Project and solid Y₂O₃ from the Materials Project. It would be 3.59 eV on Y and 4.90 eV on O, in the growth that favours each. So those differences aren't site preferences. In a growth in which the host is poorest in Bi, the Co prefers the site of Bi to that of O by 2.63 eV. In a growth in which the host is poorest in Y, the Co prefers the site of Bi to that of Y by 0.39 eV. In a growth in which the host is poorest in O, the Co prefers the site of Bi to that of O by 2.63 eV. None of the compounds of Co that were calculated would form first in that growth, so the heat at saturation is the same. The higher that is, the less dissolves. r²SCAN puts the magnetic metal Co too low in energy beside many of its compounds, so a heat that is counted from it may be some tenths of an eV too high, above all where the solute loses its moment.", "Relaxing moves the nearest atoms: 8 Y by 0.12 Å outwards on average; 4 Bi by 0.89 Å inwards on average; 8 O by 0.17 Å outwards on average. By the cell's stress and the host's bulk modulus, each atom of Co would swell the crystal by 8.3 Å³, or 41% of a mean atom's volume. For the fixed cell's strain, 0.01 eV has been taken off its energy there. The Co has a moment of 2.05 μB. A real solute's may fluctuate or be screened, which this calculation can't show, and its size and heat depend on it. The cell has a net moment of 1.88 μB, along the solute's."]}, "run_times": {"this_property": ["Choice of a supercell: 2 s on 16 vCPUs (AMD EPYC).", "r²SCAN single point, 10 runs: from 24 s (5 atoms, 1,728 k-points) to 7.3 min (60 atoms, 144 k-points, spin-polarised) on 16 vCPUs (AMD EPYC), summing to 25 min.", "r²SCAN relaxation in a fixed cell, 9 runs (60 atoms, 16 k-points): from 34 s (5 steps) to 3.0 min (spin-polarised, 9 steps) on 16 vCPUs (AMD EPYC), summing to 16 min.", "Together these used 11 vCPU-hours.", "Its runs, timed or not, include those on the perfect crystal, but not any shared ones behind its elements' energies and its competing phases."]}}